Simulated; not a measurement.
{"formula": "BaGa4Se7", "space_group": "Pc", "property": "the band gap in the modified Becke–Johnson potential, a semilocal stand-in for a hybrid", "method": {"name": "the mBJ potential, starting from the crystal as relaxed in r²SCAN+rVV10", "program": "VASP 6.6.1", "run_in": "mBJ", "in_general": "Tran and Blaha's potential (2009) is made for gaps. It is self-consistent on the ground state's structure and magnetic order, without spin–orbit coupling. In our tests against measured gaps, it erred by 0.2 eV without bias for 29 common s–p semiconductors, where r²SCAN was 0.55 too low. mBJ averaged 0.7 too low for wide-gap insulators, 0.4 for empty d shells and 1.3 for copper(I). Open d shells can be far off. VASP gives the potential and its levels, and our own scripts find the band edges.", "caveats": ["The authors of mBJ fitted its two parameters to the measured band gaps of 23 solids, and this crystal may have been among them."]}, "values": {"band_gap_in_mBJ_in_eV": 2.6, "excess_of_the_least_direct_gap_over_the_band_gap_in_mBJ_in_eV": 0}, "structure": {"cell": {"a": 7.648, "b": 6.523, "c": 14.711, "beta": 121.09}, "sites": [["Ba", "2a", 0, 0.1457, 0], ["Ga", "2a", 0.0737, 0.3431, 0.3194], ["Ga", "2a", 0.3287, 0.1359, 0.8219], ["Ga", "2a", 0.558, 0.3351, 0.3059], ["Ga", "2a", 0.5669, 0.4896, 0.0471], ["Se", "2a", 0.2387, 0.3928, 0.5048], ["Se", "2a", 0.2366, 0.481, 0.7373], ["Se", "2a", 0.4673, 0.0097, 0.2231], ["Se", "2a", 0.5622, 0.1339, 0.0082], ["Se", "2a", 0.7492, 0.4696, 0.7429], ["Se", "2a", 0.7826, 0.3514, 0.4929], ["Se", "2a", 0.9968, 0.0041, 0.7672]], "relaxed_in": "r²SCAN+rVV10", "starting_structure": "a measured one from the Crystallography Open Database"}, "notes_on_the_results": {"notes": ["Band gap in mBJ, by VASP, on the structure that r²SCAN+rVV10 gave: 2.60 eV, direct, at Γ.", "The potential's strength c, which follows from the cell's mean of |∇ρ|/ρ, is 1.25. Becke and Johnson's own potential has c = 1.", "Band gap in r²SCAN+rVV10 itself, by our DFT code in the ground state: 2.12 eV, direct, at Γ."]}, "run_times": {"this_calculation": ["VASP, mBJ ground state and band-edge search (24 atoms, 18 k-points): 18 min on 16 vCPUs (AMD EPYC)."]}}